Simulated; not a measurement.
{"property": "capture of carriers at a defect's level", "host": "hexagonal La₂O₃", "formula": "La2O3", "space_group": "P-3m1", "defect": "Bi on a site of La", "symbol": "Bi_La", "level": "(+1/0)", "series": ["Capture at the levels of Bi_La in hexagonal La₂O₃", "Capture at the (+1/0) level of Bi_La in hexagonal La₂O₃, alone and with a neighbouring defect", "Capture at the (+1/0) level of defects on a site of La in hexagonal La₂O₃", "Capture at the (+1/0) level of Bi on a cation's site, in several hosts"], "method": "Every value is calculated by DFT, and not measured, in our plane-wave PAW DFT code. Each is under its method's name: the screened hybrid HSE06; DD-r²SCAN, which is r²SCAN with a share of 1/ε∞ = 0.225 of unscreened exact exchange; the middle-range hybrid HISS; or plain r²SCAN, whose gap is too narrow. The cell has 120 sites, on r²SCAN's lattice, with one mean-value k-point and smooth cutoffs centred on 510 eV (HSE06 and HISS) and 540 eV (DD-r²SCAN and r²SCAN). Each charge's start came from a search of many sites, shapes and spins in r²SCAN and HSE06. HSE06 relaxed those starts. To find two states that a downhill path joins, one charge's structure is then given the other charge and relaxed. Each method relaxed both states at those spins, and followed each along the line through the minima, with closed shells kept unpolarised. Lower electronic states were searched for at both minima's structures, and not at the other points. The points take a looser SCF tolerance than the default, which moved a test's energy by under 0.2 meV. Where the carrier leaves its orbital on the defect, the difference of the two curves is extended as a straight line. Levels have Kumagai and Oba's correction (Phys. Rev. B 89, 195205), and count from that method's own band edges. The ions beyond the cell are added, as a second vibration that a point charge displaces, to the relaxation energies, Huang–Rhys factors, light, barriers and cross-sections. Cross-sections follow Alkauskas, Yan and Van de Walle (Phys. Rev. B 90, 075202), on each method's anharmonic curves. All take HSE06's electron–phonon coupling with the bands within 26 meV of the edge, uncorrected for the cell's charge, and a point charge's Sommerfeld factor at HSE06's harmonic mean mass. That analysis is by our own code. There is no spin–orbit coupling, dispersion term, vibrational entropy or narrowing of the gap by vibrations.", "lab_check": {"result": "This kind missed most of the marks that were set before it was compared with measurements. Only its levels passed. The figures are HSE06's, mostly for Si, Ge and GaN, and no gate oxide or silicon nitride was checked.", "levels": "Passed in HSE06 and DD-r²SCAN, and missed in the other two. 55 of 57 were found, and missed by 0.13 eV on average (10% of the gap), and by up to 0.67. DD-r²SCAN's missed by 0.13, HISS's by 0.18 and r²SCAN's by 0.28. Differences within a host missed by 0.14 eV, which is 90% of their mean size, though those over 0.2 eV had the right sign in 93% of pairs. The only three in oxides (Ga₂O₃ and ZnO) were all about 0.4 eV too shallow (34 to 71% of their depth). HSE06's gaps of GaN and AlN are 8% too narrow, and the other hybrids' 5 to 16% too wide. Oxides' gaps may be further off.", "relaxation_energies": "Missed. 20 were too large by 0.17 eV on average (53% of the measured mean), as an offset and not a factor, and the other hybrids' were larger still. In GaN about 0.07 eV of that comes from how the measured ones are defined. Changes within a host were good to 28%, and those over 0.1 eV had the right sign in 96% of pairs. Ten phonon energies were 37% too low, largely as they leave out the ions beyond the cell.", "light": "Missed. All 16 energies were too low, by 0.45 eV on average (17%; DD-r²SCAN's missed by 12% and HISS's by 11%) and by up to 1.3 in ZnO, though changes over 0.2 eV within a host all had the right sign. Ten widths in GaN were within 11% on average, but their order was unreliable.", "cross_sections": "Missed badly. 30 of 44 got a value. The 16 that release under three times their relaxation energy were off by a median factor of 10, and by up to 10⁵. The other 14 were off by a median factor of about 6,000, and by up to 10¹⁰ or more, nearly all too low, as were all 7 at attractive centres.", "barriers": "Missed. The cross-sections' own had a value for only 11, which missed by 0.02 eV on average, or as much as their size. Of the 16 classical barriers on the curves, 8 were under 0.1 eV, and the rest were 0.12 to 2.3 eV. So a high barrier or a small cross-section here doesn't show that the real capture is slow."}, "known_error": "A random sample, of 69 levels of 25 defects, was repeated in HSE06 in a cell about twice as large, at one k-point. In gaps over 2 eV the levels moved by 0.3% of the gap on average, the relaxation energies by 1.5% of their mean and the barriers by 5% of theirs. In narrower gaps those were 1.3%, 7% and 27%, the last mostly in a few cases. Cross-sections typically moved under twofold, but at worst by over 10⁵ (in Ge). By the later, fuller set of those repeats, about one in nine distances between the minima, and one in seven Huang–Rhys factors, moved by 10% or more. Searching 26 crossings in all coordinates changed their barriers by about 20% of their mean, and lowered 5 by over 0.1 eV. In a small cell, VASP's HSE06 repeated 172 sums of the two relaxation energies to 0.3% of their mean in the wider gaps, and to 0.5% in the narrower. In one more it ended in another electronic state, and was 55% higher. A barrier that rests on an extended curve is rough. Searching 47 defects again, with three times the random moves, found a state that was over 0.1 eV lower at 5 of their 154 stable charges (3%), all in oxides.", "definitions": "Q is the mass-weighted distance along the straight line from the higher charge's minimum (x = 0) to the lower's (x = 1). A charge's relaxation energy is its energy at the other's structure above its own minimum. Its phonon energy is from the cell's curvature along Q about that minimum, and its Huang–Rhys factor counts the phonons in its relaxation. A barrier on the curves is the least classical energy at which the two states meet, with the carrier at its band's edge. Tunnelling or a crossing off the line can make a real activation energy far lower, and a repulsive centre's field adds to it. Marcus's is (released − λ)²/4λ, for the mean relaxation energy λ, where the two are within twofold. A capture is inverted if it releases more than the final charge's relaxation energy. Light's energies are vertical ones, between the level and that band's edge. They're given where they lie in the gap and both charges keep the carrier on the defect, and don't show that it glows. A width is at half height, for a Gaussian. It takes one vibration along the line for all those in the cell, and so is narrower than they would give wherever soft and stiff ones both take part. A cross-section is for direct capture by many phonons alone, into one final structure, and is the coefficient over √(3kT/m), with the density-of-states mass. It leaves out capture through excited or hydrogen-like states, other vibrations, Auger capture and light, so a real one can be far larger. The carrier is taken to be in its band, though many oxides trap holes by themselves. A host's atom between the sites, with an empty site beside it, has sometimes just swung aside by about 1 Å, with its bonds whole. A small v is a vacancy.", "notes_with_values_in_HSE06_unless_they_name_another_method": ["In this host HSE06 traps a hole with no defect, about 0.29 eV from its band's edge. So a defect binds one only by as much as its level is deeper than that.", "Some of these results are doubtful; see the notes after them."], "band_gap_eV": {"HSE06": 5.24, "DD-r²SCAN": 6.03, "HISS": 5.89, "r²SCAN": 4.23}, "level_above_valence_band_eV": {"HSE06": 0.85, "DD-r²SCAN": 1.3, "HISS": 1.27, "r²SCAN": 0.34}, "distance_between_the_minima_u½Å": {"HSE06": 2.24, "DD-r²SCAN": 2.26, "HISS": 2.5, "r²SCAN": 1.71}, "longest_move_of_an_atom_Å": {"HSE06": 0.14, "DD-r²SCAN": 0.13, "HISS": 0.13, "r²SCAN": 0.14}, "part_of_each_relaxation_energy_from_ions_beyond_the_cell_eV": 0.31, "states": [{"charge": 1, "net_spin_μB": 1, "structure_in_HSE06": "One Bi lies on a 7-fold site of La, with 4 O at 2.13 to 2.14 Å.", "relaxation_is_a_rough_one_from_an_extended_curve_in": "r²SCAN", "relaxation_energy_eV": {"HSE06": 0.78, "DD-r²SCAN": 0.84, "HISS": 0.94, "r²SCAN": 0.63}, "phonon_energy_meV": {"HSE06": 30, "DD-r²SCAN": 32, "HISS": 31, "r²SCAN": 30}, "Huang_Rhys_factor": {"HSE06": 20.0, "DD-r²SCAN": 22.0, "HISS": 25.0, "r²SCAN": 15.0}}, {"charge": 0, "net_spin_μB": 0, "structure_in_HSE06": "One Bi lies on a 7-fold site of La, with 4 O at 2.17 to 2.25 Å.", "relaxation_energy_eV": {"HSE06": 0.94, "DD-r²SCAN": 1.0, "HISS": 1.1, "r²SCAN": 0.73}, "phonon_energy_meV": {"HSE06": 32, "DD-r²SCAN": 33, "HISS": 31, "r²SCAN": 34}, "Huang_Rhys_factor": {"HSE06": 25.0, "DD-r²SCAN": 26.0, "HISS": 30.0, "r²SCAN": 17.0}}], "electron_capture": {"reaction": "Bi_La(+1) + e⁻ → Bi_La(0)", "centre": "attractive", "energy_released_eV": {"HSE06": 4.39, "DD-r²SCAN": 4.73, "HISS": 4.62, "r²SCAN": 3.88}, "barrier_on_the_curves_eV": {"HSE06": "over 2.5", "DD-r²SCAN": "over 2.5", "r²SCAN": "over 2.5"}, "Marcus's_barrier_eV": {"HSE06": "over 2.5", "DD-r²SCAN": "over 2.5", "HISS": "over 2.5", "r²SCAN": "over 2.5"}, "emitted_light_eV": {"HSE06": 3.45, "DD-r²SCAN": 3.74, "HISS": 3.52, "r²SCAN": 3.15}, "its_width_at_0_K_eV": {"HSE06": 0.49, "DD-r²SCAN": 0.5, "HISS": 0.52, "r²SCAN": 0.45}, "absorbed_light_that_frees_the_carrier_eV": {"HSE06": 5.17, "DD-r²SCAN": 5.58, "HISS": 5.56}, "doubts_on_the_cross_section": "In HSE06 the capture releases over three times its relaxation energy, where one vibration gives far too little, and other routes usually take over. The coupling along the line is very weak, as it is where symmetry forbids it, so other vibrations, or a band just past the edge, may carry the capture. An attractive centre often captures much faster through its hydrogen-like states.", "direct_multiphonon_cross_section_at_300_K_cm²": {"HSE06": "under 1e-24", "DD-r²SCAN": "under 1e-24", "HISS": "under 1e-24", "r²SCAN": "under 1e-24"}, "in_HSE06": {"coupling_eV_per_u½Å": 0.001, "coupling_taken_at": "Bi_La(0)", "Sommerfeld_factor_at_300_K": 6.4}}, "hole_capture": {"reaction": "Bi_La(0) + h⁺ → Bi_La(+1)", "centre": "neutral", "energy_released_eV": {"HSE06": 0.85, "DD-r²SCAN": 1.3, "HISS": 1.27, "r²SCAN": 0.34}, "barrier_rests_on_an_extended_curve_in": "HSE06, DD-r²SCAN, HISS and r²SCAN", "barrier_on_the_curves_eV": {"HSE06": 0.0, "DD-r²SCAN": 0.08, "HISS": 0.04, "r²SCAN": 0.03}, "Marcus's_barrier_eV": {"HSE06": 0.0, "DD-r²SCAN": 0.04, "HISS": 0.02, "r²SCAN": 0.04}, "emitted_light_eV": {"HSE06": 0.07, "DD-r²SCAN": 0.46, "HISS": 0.33}, "absorbed_light_that_frees_the_carrier_eV": {"HSE06": 1.79, "DD-r²SCAN": 2.29, "HISS": 2.37, "r²SCAN": 1.08}, "doubts_on_the_cross_section": "A value over 1.9e-14 cm² passes what s-wave scattering allows at 300 K, so it only shows that the capture is very fast.", "direct_multiphonon_cross_section_at_300_K_cm²": {"HSE06": 2.6e-14, "DD-r²SCAN": 4e-15, "HISS": 1.3e-14, "r²SCAN": 3.9e-15}, "its_range_among_the_hybrids_in_decades": 0.8, "in_HSE06": {"coupling_eV_per_u½Å": 0.033, "coupling_taken_at": "Bi_La(+1)", "Sommerfeld_factor_at_300_K": 1.0, "coefficient_at_300_K_cm³_per_s": 2e-07, "cross_section_cm²": {"150 K": 3.9e-14, "450 K": 1.9e-14}, "its_activation_energy_near_300_K_eV": -0.02}}, "agreement_between_methods": {"the_level_lies": {"in the gap's lower half": "HSE06, DD-r²SCAN, HISS and r²SCAN"}, "the_lower_barrier_on_the_curves_is": {"the hole's": "HSE06, DD-r²SCAN, HISS and r²SCAN"}, "the_electron's_capture_is": {"inverted": "HSE06, DD-r²SCAN, HISS and r²SCAN"}, "the_hole's_capture_is": {"inverted": "HSE06, DD-r²SCAN and HISS", "not inverted": "r²SCAN"}, "range_of_λ_among_the_hybrids_as_percent_of_its_mean": 17}, "atoms_in_HSE06": {"orbital_that_takes_the_carrier": "By Löwdin's projections at x = 0.5 and one k-point, which can make like atoms differ, it has 21% on Bi1 (mostly s), 14% on O3 (mostly p), 13% on O1 (mostly p), 13% on O2 (mostly p), 8% on O5 (mostly p) and 6% on O7 (mostly p), and 4% on the half of the atoms that is furthest from the defect.", "bonds_and_near_distances_that_change_most_Å_from_+1_to_0": ["La3–O3 2.615 → 2.491", "O2–Bi1 2.130 → 2.248", "O1–Bi1 2.130 → 2.248", "O3–Bi1 2.134 → 2.249", "La2–O2 2.590 → 2.492", "La1–O1 2.590 → 2.492"], "columns": "atom | place at x = 0, in Å from the defect's middle | move to x = 1, in Å | moments at x = 0 and 1, in μB | Bader charges likewise", "nearest_atoms": ["Bi1 | 0.00 0.00 0.00 | 0.00 -0.02 0.05 | 0.18 0.00 | 2.08 1.88", "O1 | 1.83 1.03 -0.37 | 0.08 0.05 -0.05 | 0.18 0.00 | -1.27 -1.37", "O2 | -1.83 1.03 -0.37 | -0.08 0.05 -0.05 | 0.18 0.00 | -1.27 -1.37", "O3 | 0.00 -2.11 -0.35 | 0.00 -0.11 -0.08 | 0.19 0.00 | -1.27 -1.37", "O4 | 0.00 -0.02 -2.14 | 0.00 0.00 0.02 | 0.00 0.00 | -1.36 -1.36", "O5 | 0.00 2.37 1.78 | 0.00 0.12 -0.01 | 0.08 0.00 | -1.42 -1.45", "O6 | 2.14 -1.24 1.80 | 0.05 -0.04 -0.03 | 0.05 0.00 | -1.43 -1.45", "O7 | -2.14 -1.24 1.80 | -0.05 -0.04 -0.03 | 0.05 0.00 | -1.43 -1.45", "La1 | 1.98 1.12 -2.96 | 0.00 0.00 0.04 | 0.00 0.00 | 2.15 2.15", "La2 | -1.98 1.12 -2.96 | 0.00 0.00 0.04 | 0.00 0.00 | 2.15 2.15", "La3 | 0.00 -2.30 -2.96 | 0.00 0.00 0.04 | 0.00 0.00 | 2.15 2.15"]}, "curves_in_HSE06": {"columns": "x | Q in u½Å | the cell's energy in eV above its own minimum, of Bi_La(+1) | of Bi_La(0). Brackets mark a point that the curve leaves out, as one charge's electrons are changing their state there or before it, and a dash one that wasn't obtained.", "points": ["-1.98 | -4.43 | 2.618 | 6.147", "-1.49 | -3.33 | 1.417 | 4.207", "-1.01 | -2.25 | 0.618 | 2.670", "-0.52 | -1.16 | 0.155 | 1.488", "0.00 | 0.00 | 0.000 | 0.630", "0.25 | 0.56 | 0.033 | 0.350", "0.50 | 1.12 | 0.128 | 0.154", "0.75 | 1.68 | 0.277 | 0.038", "1.00 | 2.24 | 0.469 | 0.000", "1.48 | 3.31 | (0.905) | 0.135", "2.01 | 4.50 | (1.392) | 0.592", "2.57 | 5.75 | – | 1.392", "3.17 | 7.09 | – | 2.592"]}, "host_crystal": {"primitive_cell_Å": ["3.9352 0.0000 0.0000", "-1.9676 3.4080 0.0000", "0.0000 0.0000 6.1270"], "supercell_matrix": [[2, 4, 0], [2, -2, 0], [-1, -2, -2]], "nearest_image_Å": 13.6, "means_over_directions_in_r²SCAN": {"optical_permittivity": 4.45, "static_permittivity": 26.2, "mean_longitudinal_optical_phonon_meV": 64}, "masses_of_one_band_and_valley_in_HSE06": {"electron": {"density_of_states": 1.0, "harmonic_mean": 1.0}, "hole": {"density_of_states": 2.3, "harmonic_mean": 1.9}}}, "notes_on_the_results": {"notes_with_values_in_HSE06_unless_they_name_another_method": ["Bi_La(+1) is never the lowest charge (a negative U), by at least 0.54 eV: +2 and 0 are equal at 1.38 eV from the valence band's edge.", "With no defect, this host traps two holes in HSE06 as an O–O bond, and this level is little deeper than that, if at all. "]}, "run_times": ["HSE06 relaxation and search for lower electronic states in our DFT code, 3 runs (120 atoms): 21 to 26 s each on one H100.", "HSE06 in our DFT code: both charges' relaxations, the points of both curves, and the searches for lower electronic states (120 atoms): 173 s on one H100.", "HSE06 relaxation of the perfect supercell, and band edges in the primitive cell, in our DFT code (120 atoms): 19 s on one H200.", "HSE06 electron–phonon couplings with the band edges in our DFT code (120 atoms): 177 s on one H100.", "DD-r²SCAN in our DFT code: both charges' relaxations, the points of both curves, and the searches for lower electronic states (120 atoms): 213 s on one H100.", "DD-r²SCAN relaxation of the perfect supercell, and band edges in the primitive cell, in our DFT code (120 atoms): 19 s on one H200.", "HISS in our DFT code: both charges' relaxations, the points of both curves, and the searches for lower electronic states (120 atoms): 197 s on one H100.", "HISS relaxation of the perfect supercell, and band edges in the primitive cell, in our DFT code (120 atoms): 31 s on one H200.", "r²SCAN in our DFT code: both charges' relaxations, the points of both curves, and the searches for lower electronic states (120 atoms): 932 s on 32 vCPUs (AMD EPYC 9755).", "r²SCAN relaxation of the perfect supercell, and band edges in the primitive cell, in our DFT code (120 atoms): 18 s on 32 vCPUs (AMD EPYC)."]}